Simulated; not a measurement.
{"formula": "U3Co7B2", "space_group": "P6_3/mmc", "property": "Bader charges", "method": {"name": "r²SCAN, with Bader's analysis of the density", "program": "our DFT code", "known_error": "In our tests on over 100 crystals, our DFT code's and VASP's mean charges of an element differed by 0.01 e in the median, and by about 0.3 e at most, in perchlorates, where our DFT code's match a calculation with all the electrons."}, "notes": ["Sites are numbered by element in the order of the structure's list, and are given only where an element's atoms differ by 0.05 e or more.", "A Bader charge is not an oxidation state: in a salt it's usually smaller, and in an alloy it also counts how the atoms share the space.", "Our own script averages the atoms' charges, and gives any maximum of the density on a bond between two like atoms of a non-metal or metalloid to those atoms.", "Electrons between the atoms, as in an electride, count as an atom's unless the density has a maximum there.", "The values leave out spin–orbit coupling.", "The remaining notes are on the crystal's structure and ground state.", "A partly filled 5f shell has several states in r²SCAN, and a calculation can end in one that is up to 0.1 eV per atom above the lowest, with another gap and another ranking of the magnetic orders. In our tests, r²SCAN's volumes for metals with moments on uranium ran from 4% too small to 7% too large.", "DFT can miss strong correlation in the 5f bands of uranium, so the real states at the Fermi level may be quite different.", "r²SCAN can give a metal moments that are too large, or that the real one lacks, and can choose the wrong order."], "caution": "The crystal's structure or ground state is in some doubt; see the notes after the results.", "structure": {"cell": {"a": 4.954, "c": 13.842}, "sites": [["U", "2c", "1/3", "2/3", 0.25], ["U", "4f", "1/3", "2/3", 0.0305], ["Co", "2a", 0, 0, 0], ["Co", "12k", 0.1651, 0.3302, 0.6477], ["B", "2b", 0, 0, 0.25], ["B", "2d", "1/3", "2/3", 0.75]], "relaxed_in": "r²SCAN", "starting_structure": "a measured one from the Crystallography Open Database"}, "values": {"mean_charges_e": {"U": 1.06, "Co": -0.34, "B": -0.42}, "charges_of_unlike_sites_e": {"U1": 1.35, "U2": 0.92, "Co1": -0.39, "Co2": -0.33}, "mean_basin_volumes_Å3": {"U": 17.9, "Co": 11.2, "B": 7.3}}, "ground_state": {"method": "r²SCAN", "program": "our DFT code", "energy_above_hull_meV_per_atom": 0, "magnetic_order": "antiferromagnetic", "kind_of_order_is_decided_in_this_method": false}, "notes_on_the_results": {"notes": ["The remaining notes are on the crystal's structure and ground state.", "The ground state's moments on uranium are the spins alone, without the orbital moments that spin–orbit coupling brings. The real moments on uranium, and their order, may be quite different, and in many such metals they vanish.", "The magnetic order is undecided, since the lowest states are too close to rank with confidence.", "In its magnetic order, a distortion strains the crystal by up to 0.3% and shifts atoms by up to 0.02 Å, which is averaged out in the structure that is given."]}, "run_times": {"this_property": ["Our DFT code, r²SCAN single point with Bader charges (48 atoms, 200 k-points, spin-polarised): 15 min on 16 vCPUs (Intel Xeon)."]}}